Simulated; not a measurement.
{"formula": "BaMg2In", "space_group": "P4/nmm", "property": "orbital make-up of the electronic states", "method": {"name": "r²SCAN, with Löwdin's projections of the states", "program": "our DFT code", "known_error": "In our tests on 61 crystals, our DFT code and VASP agreed within 0.05 eV on a centre and 1 point on a share nine times in ten, but another choice of orbitals often changes a share by 10 to 60% of itself, and typically moves a centre by 0.1 eV, or by 0.3 for an early metal's d and 0.7 for a metal's p."}, "notes": ["Our DFT code projects the states on free atoms' orbitals, made orthogonal by Löwdin's method, and our own script averages over energy, so counts and shares are approximate.", "A shell's centre is the mean energy of the middle 80% of its filled states, over all its element's atoms, and its marks are the means around their 10% and 90% points. Its count includes its share of the bonds, so a formally empty shell has one too.", "Energies are from the Fermi level, and states are counted down to −17 eV. A shell may have gaps between its marks, so its centre is a mean and needn't be a level. Weight in a distant band can pull a mark far out, and the centre too.", "Densities of states are of both spins, and are converged to about 5%, except beside narrow peaks and in dips. Those at the Fermi level are averaged over about 0.1 eV, so beside a steep edge they take in its tail.", "The rest of the states lies in shells that aren't named, such as most elements' outer s, or in no orbital, as between the atoms. Most metals' empty p shells aren't projected on, so their neighbours' counts and shares take in part of that weight.", "The empty d shell of Ba is projected on for the shares, and not for the counts.", "The d shell of Ba is wide enough to take in part of the neighbours' states, so its weight at the Fermi level can be too high.", "These states are calculated without spin–orbit coupling, which would split Ba 5p and In 5p."], "structure": {"origin_choice": 2, "cell": {"a": 4.807, "c": 11.394}, "sites": [["Ba", "2c", 0.25, 0.25, 0.2582], ["Mg", "2a", 0.75, 0.25, 0], ["Mg", "2c", 0.25, 0.25, 0.5778], ["In", "2c", 0.25, 0.25, 0.846]], "relaxed_in": "r²SCAN", "starting_structure": "a calculated one from the Alexandria database"}, "values": {"filled_shells": {"Ba 5p": {"electrons_per_atom": 6.0, "centre_eV": -13.94, "lower_mark_eV": -14.1, "upper_mark_eV": -13.8}, "In 5s": {"electrons_per_atom": 1.7, "centre_eV": -5.34, "lower_mark_eV": -6.4, "upper_mark_eV": -2.3}, "In 5p": {"electrons_per_atom": 3.6, "centre_eV": -1.35, "lower_mark_eV": -3.4, "upper_mark_eV": -0.2}}, "states_at_the_fermi_level_per_eV_per_atom": 0.56, "mean_states_per_eV_per_atom_in_ranges_from_the_fermi_level": {"−1.5 to 0 eV": 0.6, "−0.3 to 0 eV": 0.6, "0 to 0.3 eV": 0.52, "0 to 1.5 eV": 0.55}, "shares_at_the_fermi_level_percent": {"In 5p": 48, "Ba 5d": 32, "In 5s": 1, "the rest": 20}, "states_at_the_fermi_level_per_eV_per_atom_of_its_element": {"Ba 5d": 0.71, "In 5s": 0.019, "In 5p": 1.06}}, "ground_state": {"method": "r²SCAN", "program": "our DFT code", "energy_above_hull_meV_per_atom": 94, "magnetic_order": "none"}, "notes_on_the_results": {"notes": ["Within 1.5 eV of the Fermi level the density of states, per eV and atom and averaged over about 0.1 eV, is highest (1.07) at the upper end of that range. Within 1.5 eV of the Fermi level it is lowest (0.24) at −1.45 eV.", "The remaining notes are on the crystal's structure and ground state.", "Another structure of this formula, one from Alexandria in space group Cmcm, lies 36 meV per atom below the crystal."]}, "run_times": {"this_property": ["Our DFT code, r²SCAN single point with density of states, 2 runs (8 atoms, 192 k-points, 1,176-point k-mesh for the density of states): 19 to 25 s each on 16 vCPUs (Intel Xeon).", "Of these, the runs added for the analysis of the shells (methods run: r²SCAN) used 6.7 vCPU-minutes.", "Of these, the runs added for the analysis of the Fermi level (methods run: r²SCAN) used 5.1 vCPU-minutes.", "A calculation may also rest on runs that weren't added for it."]}}